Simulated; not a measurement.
{"formula": "Rb3Pb2NpSe6", "space_group": "C2/m", "property": "Bader charges", "method": {"name": "r²SCAN+rVV10, with Bader's analysis of the density", "program": "our DFT code", "known_error": "In our tests on over 100 crystals, our DFT code's and VASP's mean charges of an element differed by 0.01 e in the median, and by about 0.3 e at most, in perchlorates, where our DFT code's match a calculation with all the electrons."}, "notes": ["A Bader charge is not an oxidation state: in a salt it's usually smaller, and in an alloy it also counts how the atoms share the space.", "Our own script averages the atoms' charges, and gives any maximum of the density on a bond between two like atoms of a non-metal or metalloid to those atoms.", "Electrons between the atoms, as in an electride, count as an atom's unless the density has a maximum there.", "The values leave out spin–orbit coupling.", "The remaining notes are on the crystal's structure and ground state.", "A partly filled 5f shell has several states in r²SCAN, and a calculation can end in one that is up to 0.1 eV per atom above the lowest, with another gap and another ranking of the magnetic orders.", "The ground state's moments on neptunium are the spins alone, without the orbital moments that spin–orbit coupling brings. The real moments on neptunium, and their order, may be quite different, or they may vanish.", "r²SCAN+rVV10 can give a metal moments that are too large, or that the real one lacks, and can choose the wrong order."], "caution": "The crystal's structure or ground state is in some doubt; see the notes after the results.", "values": {"mean_charges_e": {"Rb": 0.79, "Pb": 0.97, "Np": 1.91, "Se": -1.04}, "mean_basin_volumes_Å3": {"Rb": 28.8, "Pb": 25.6, "Np": 20.3, "Se": 37.5}}, "structure": {"cell": {"a": 7.52, "b": 13.012, "c": 8.216, "beta": 107.68}, "sites": [["Rb", "2a", 0, 0, 0], ["Rb", "4g", 0, 0.3246, 0], ["Pb", "4h", 0, 0.1654, 0.5], ["Np", "2d", 0, 0.5, 0.5], ["Se", "4i", 0.2579, 0, 0.7041], ["Se", "8j", 0.2223, 0.3442, 0.7006]], "relaxed_in": "r²SCAN+rVV10", "starting_structure": "a calculated one from the Alexandria database"}, "ground_state": {"method": "r²SCAN+rVV10", "program": "our DFT code", "energy_above_hull_meV_per_atom": 0, "magnetic_order": "ferromagnetic", "kind_of_order_is_decided_in_this_method": false}, "notes_on_the_results": {"notes": ["The remaining notes are on the crystal's structure and ground state.", "The magnetic order is undecided, since the lowest states are too close to rank with confidence.", "The ground state's Fermi level lies about 0.5 eV below a gap of about 0.6 eV, with 1 hole between them for every 12 atoms. r²SCAN puts the filled 5f levels of neptunium too high and the empty ones too low, which can close a gap, and then makes its magnetic order unreliable."]}, "run_times": {"this_property": ["Our DFT code, r²SCAN+rVV10 single point with Bader charges (24 atoms, 72 k-points, spin-polarised): 9.0 min on 16 vCPUs (Intel Xeon)."]}}